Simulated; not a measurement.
{"formula": "RhHf3S6", "space_group": "R-3", "property": "orbital make-up of the electronic states", "method": {"name": "r²SCAN, with Löwdin's projections of the states", "program": "our DFT code", "known_error": "In our tests on 61 crystals, our DFT code and VASP agreed within 0.05 eV on a centre and 1 point on a share nine times in ten, but another choice of orbitals often changes a share by 10 to 60% of itself, and typically moves a centre by 0.1 eV, or by 0.3 for an early metal's d and 0.7 for a metal's p."}, "notes": ["Our DFT code projects the states on free atoms' orbitals, made orthogonal by Löwdin's method, and our own script averages over energy, so counts and shares are approximate.", "A shell's centre is the mean energy of the middle 80% of its filled states, over all its element's atoms, and its marks are the means around their 10% and 90% points. Its count includes its share of the bonds, so a formally empty shell has one too.", "Energies are from the Fermi level, and states are counted down to −12 eV, or −17 for Hf 5d and S 3p. A shell may have gaps between its marks, so its centre is a mean and needn't be a level. Weight in a distant band can pull a mark far out, and the centre too.", "Densities of states are of both spins, and are converged to about 5%, except beside narrow peaks and in dips. Those at the Fermi level are averaged over about 0.1 eV, so beside a steep edge they take in its tail.", "The rest of the states lies in shells that aren't named, such as most elements' outer s, or in no orbital, as between the atoms. Most metals' empty p shells aren't projected on, so their neighbours' counts and shares take in part of that weight.", "These states are calculated without spin–orbit coupling, which would split Hf 5d.", "The remaining notes are on the crystal's structure and ground state.", "The magnetic orders were compared without spin–orbit coupling, which is strong on Rh, and can change which is lowest.", "r²SCAN can give a metal moments that are too large, or that the real one lacks, and can choose the wrong order."], "values": {"filled_shells": {"Rh 4d": {"electrons_per_atom": 8.1, "centre_eV": -2.71, "lower_mark_eV": -5.7, "upper_mark_eV": -0.9}, "Hf 5d": {"electrons_per_atom": 2.8, "centre_eV": null, "lower_mark_eV": null, "upper_mark_eV": -0.9}, "S 3p": {"electrons_per_atom": 4.5, "centre_eV": -4.47, "lower_mark_eV": -6.3, "upper_mark_eV": -2.5}}, "states_at_the_fermi_level_per_eV_per_atom": 0.32, "mean_states_per_eV_per_atom_in_ranges_from_the_fermi_level": {"−1.5 to 0 eV": 0.24, "−0.3 to 0 eV": 0.23, "0 to 0.3 eV": 0.4, "0 to 1.5 eV": 0.46}, "shares_at_the_fermi_level_percent": {"Hf 5d": 46, "Rh 4d": 29, "S 3p": 18, "the rest": 8}, "states_at_the_fermi_level_per_eV_per_atom_of_its_element": {"Rh 4d": 0.92, "Hf 5d": 0.49, "S 3p": 0.094}}, "structure": {"cell": {"a": 6.209, "c": 17.634}, "sites": [["Rh", "3a", 0, 0, 0], ["Hf", "3b", 0, 0, 0.5], ["Hf", "6c", 0, 0, 0.1718], ["S", "18f", 0.0033, 0.3404, 0.7488]], "relaxed_in": "r²SCAN", "starting_structure": "a calculated one from the Alexandria database"}, "ground_state": {"method": "r²SCAN", "program": "our DFT code", "energy_above_hull_meV_per_atom": 85, "magnetic_order": "antiferromagnetic"}, "notes_on_the_results": {"notes": ["Part of Hf 5d lies far down, among the s bands, which pull its lower mark down to −12.4 eV, and can pull its centre too, which comes out at −4.87 eV, so neither is given as a value.", "Within 1.5 eV of the Fermi level the density of states, per eV and atom and averaged over about 0.1 eV, is highest (0.68) at +1.10 eV. It stays above half of that from +0.38 to +1.48 eV. Unaveraged, it is under 0.002, as in a gap or a very light band, from about −1.28 to −1.03 eV."]}, "run_times": {"this_property": ["Our DFT code, r²SCAN single point with density of states (20 atoms, 7×7×7 k-mesh, 13×13×13 k-mesh for the density of states, spin-polarised): 2.3 min on 16 vCPUs (AMD EPYC)."]}}